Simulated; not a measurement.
{"formula": "V6CrFe5", "space_group": "Immm", "property": "orbital make-up of the electronic states", "method": {"name": "r²SCAN, with Löwdin's projections of the states", "program": "our DFT code", "known_error": "In our tests on 61 crystals, our DFT code and VASP agreed within 0.05 eV on a centre and 1 point on a share nine times in ten, but another choice of orbitals often changes a share by 10 to 60% of itself, and typically moves a centre by 0.1 eV, or by 0.3 for an early metal's d and 0.7 for a metal's p."}, "notes": ["Our DFT code projects the states on free atoms' orbitals, made orthogonal by Löwdin's method, and our own script averages over energy, so counts and shares are approximate.", "A shell's centre is the mean energy of the middle 80% of its filled states, over all its element's atoms, and its marks are the means around their 10% and 90% points. Its count includes its share of the bonds, so a formally empty shell has one too.", "Energies are from the Fermi level, and states are counted down to −12 eV, or −17 for V 3d and Cr 3d. A shell may have gaps between its marks, so its centre is a mean and needn't be a level. Weight in a distant band can pull a mark far out, and the centre too.", "Densities of states are of both spins, and are converged to about 5%, except beside narrow peaks and in dips. Those at the Fermi level are averaged over about 0.1 eV, so beside a steep edge they take in its tail.", "The rest of the states lies in shells that aren't named, such as most elements' outer s, or in no orbital, as between the atoms. Most metals' empty p shells aren't projected on, so their neighbours' counts and shares take in part of that weight.", "The remaining notes are on the crystal's structure and ground state.", "r²SCAN puts the magnetic metals Cr, Fe and Co too low in energy beside many of their compounds, so one that has been made can seem unstable, most of all where that element is among its competing phases.", "r²SCAN can give a metal moments that are too large, or that the real one lacks, and can choose the wrong order."], "values": {"filled_shells": {"V 3d": {"electrons_per_atom": 3.9, "centre_eV": -2.28, "lower_mark_eV": -4.2, "upper_mark_eV": -0.6}, "Cr 3d": {"electrons_per_atom": 5.2, "centre_eV": -2.13, "lower_mark_eV": -3.9, "upper_mark_eV": -1.0}, "Fe 3d": {"electrons_per_atom": 6.7, "centre_eV": -3.12, "lower_mark_eV": -4.5, "upper_mark_eV": -1.3}}, "states_at_the_fermi_level_per_eV_per_atom": 0.66, "mean_states_per_eV_per_atom_in_ranges_from_the_fermi_level": {"−1.5 to 0 eV": 0.8, "−0.3 to 0 eV": 0.62, "0 to 0.3 eV": 0.83, "0 to 1.5 eV": 1.32}, "shares_at_the_fermi_level_percent": {"V 3d": 56, "Fe 3d": 25, "Cr 3d": 4, "the rest": 15}, "states_at_the_fermi_level_per_eV_per_atom_of_its_element": {"V 3d": 0.73, "Cr 3d": 0.35, "Fe 3d": 0.39}}, "structure": {"cell": {"a": 4.171, "b": 5.882, "c": 12.512}, "sites": [["V", "4g", 0, 0.2506, 0], ["V", "8l", 0, 0.2499, 0.3329], ["Cr", "2b", 0, 0.5, 0.5], ["Fe", "2c", 0.5, 0.5, 0], ["Fe", "4i", 0, 0, 0.1653], ["Fe", "4j", 0.5, 0, 0.3326]], "relaxed_in": "r²SCAN", "starting_structure": "a calculated one from the Alexandria database"}, "ground_state": {"method": "r²SCAN", "program": "our DFT code", "energy_above_hull_meV_per_atom": 32, "magnetic_order": "ferrimagnetic"}, "notes_on_the_results": {"notes": ["Within 1.5 eV of the Fermi level the density of states, per eV and atom and averaged over about 0.1 eV, is highest (2.00) at the upper end of that range. Within 1.5 eV of the Fermi level it is lowest (0.47) at −0.35 eV."]}, "run_times": {"this_property": ["Our DFT code, r²SCAN single point with density of states (12 atoms, 9×9×9 k-mesh, 17×17×17 k-mesh for the density of states, spin-polarised): 3.4 min on 16 vCPUs (AMD EPYC)."]}}